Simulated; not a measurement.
{"formula": "NdN", "space_group": "Fm-3m", "property": "cell", "units": {"volume": "Å³ per atom", "a": "Å"}, "notes": ["The measured volume is a single paper's, mostly at room temperature, and other papers' can differ from it by 1 or 2%.", "A calculated cell leaves out zero-point and thermal expansion, unless its method names them.", "The starting structure is a measured one from the Crystallography Open Database, with 2 atoms in the primitive cell.", "Our PAW files hold the 4f electrons of Nd in the core, as those of a trivalent ion, so its 4f moments and levels are left out unless a method treats that shell by name.", "A method without structure_from relaxed the crystal itself. Its time sums all of its runs on this crystal, with any search of magnetic orders. A method with structure_from starts from that ground state, whose runs its time leaves out, and so does one with relaxed_again_from, which then relaxes the crystal by its own method. Runs on elements and free atoms, which many crystals share, are mostly left out too. Machines differ, so like runs' times can differ severalfold. K-points are counted before symmetry."], "calculated": {"the local density approximation": [{"method": "LDA", "program": "our DFT code", "values": {"volume": 16.32, "a": 5.073}, "vCPU_hours": 0.022, "longest_run": "Our DFT code, LDA relaxation (2 atoms, 19×19×19 k-mesh, 4 steps): 6 s on 4 vCPUs (AMD EPYC)"}], "GGAs": [{"method": "AM05", "program": "VASP 6.6.1", "values": {"volume": 16.67, "a": 5.109}}, {"method": "BLYP", "program": "our DFT code", "values": {"volume": 17.87, "a": 5.229}, "vCPU_hours": 0.021, "longest_run": "Our DFT code, BLYP relaxation (2 atoms, 18×18×18 k-mesh, 4 steps): 5 s on 4 vCPUs (AMD EPYC)"}, {"method": "PBE", "program": "VASP 6.6.1", "values": {"volume": 17.21, "a": 5.164}}, {"method": "PBE", "program": "our DFT code", "values": {"volume": 17.24, "a": 5.167}, "vCPU_hours": 0.022, "longest_run": "Our DFT code, PBE relaxation (2 atoms, 14×14×14 k-mesh, 5 steps): 4 s on 4 vCPUs (AMD EPYC)"}, {"method": "PBEsol", "program": "our DFT code", "values": {"volume": 16.68, "a": 5.11}, "vCPU_hours": 0.018, "longest_run": "Our DFT code, PBEsol relaxation (2 atoms, 14×14×14 k-mesh, 4 steps): 3 s on 4 vCPUs (AMD EPYC)"}, {"method": "PBEsol", "program": "VASP 6.6.1", "values": {"volume": 16.65, "a": 5.107}}, {"method": "revPBE", "program": "our DFT code", "values": {"volume": 17.51, "a": 5.193}, "vCPU_hours": 0.022, "longest_run": "Our DFT code, revPBE relaxation (2 atoms, 18×18×18 k-mesh, 4 steps): 6 s on 4 vCPUs (AMD EPYC)"}, {"method": "RPBE", "program": "our DFT code", "values": {"volume": 17.61, "a": 5.203}, "vCPU_hours": 0.022, "longest_run": "Our DFT code, RPBE relaxation (2 atoms, 18×18×18 k-mesh, 4 steps): 5 s on 4 vCPUs (AMD EPYC)"}], "GGAs with dispersion forces": [{"method": "BEEF-vdW", "program": "VASP 6.6.1", "values": {"volume": 17.35, "a": 5.178}}, {"method": "optB86b-vdW", "program": "VASP 6.6.1", "values": {"volume": 16.94, "a": 5.137}}, {"method": "optB88-vdW", "program": "VASP 6.6.1", "values": {"volume": 17.15, "a": 5.157}}, {"method": "PBE+D3", "program": "our DFT code", "values": {"volume": 16.86, "a": 5.129}, "vCPU_hours": 0.023, "longest_run": "Our DFT code, PBE+D3 relaxation (2 atoms, 14×14×14 k-mesh, 5 steps): 4 s on 4 vCPUs (AMD EPYC)"}, {"method": "rev-vdW-DF2", "program": "VASP 6.6.1", "values": {"volume": 16.96, "a": 5.139}}, {"method": "revPBE+D3", "program": "our DFT code", "values": {"volume": 16.8, "a": 5.123}, "vCPU_hours": 0.023, "longest_run": "Our DFT code, revPBE+D3 relaxation (2 atoms, 18×18×18 k-mesh, 4 steps): 5 s on 4 vCPUs (AMD EPYC)"}, {"method": "rVV10", "program": "VASP 6.6.1", "values": {"volume": 17.56, "a": 5.198}}, {"method": "vdW-DF-cx", "program": "VASP 6.6.1", "values": {"volume": 16.77, "a": 5.12}}, {"method": "vdW-DF2", "program": "VASP 6.6.1", "values": {"volume": 18.24, "a": 5.265}}, {"method": "vdW-DF3-opt2", "program": "VASP 6.6.1", "values": {"volume": 16.9, "a": 5.132}}], "meta-GGAs": [{"method": "LAK", "program": "VASP 6.6.1", "values": {"volume": 17.64, "a": 5.207}}, {"method": "MS2", "program": "VASP 6.6.1", "values": {"volume": 16.76, "a": 5.118}}, {"method": "revTPSS", "program": "VASP 6.6.1", "values": {"volume": 16.99, "a": 5.142}}, {"method": "r²SCAN", "program": "our DFT code", "values": {"volume": 17.14, "a": 5.156}, "vCPU_hours": 0.068, "longest_run": "Our DFT code, r²SCAN single point with band energies (2 atoms, 9×9×9 k-mesh, bands at 3 k-points): 11 s on 4 vCPUs (Intel Xeon)"}, {"method": "r²SCAN", "program": "VASP 6.6.1", "values": {"volume": 17.18, "a": 5.161}}, {"method": "r²SCAN+D3", "program": "our DFT code", "values": {"volume": 16.97, "a": 5.139}, "vCPU_hours": 0.037, "longest_run": "Our DFT code, r²SCAN+D3 single point (2 atoms, 7×7×7 k-mesh, spin-polarised): 4 s on 4 vCPUs (AMD EPYC)"}, {"method": "r²SCAN+D4", "program": "our DFT code", "values": {"volume": 17.02, "a": 5.144}, "vCPU_hours": 0.038, "longest_run": "Our DFT code, r²SCAN+D4 single point (2 atoms, 7×7×7 k-mesh, spin-polarised): 4 s on 4 vCPUs (AMD EPYC)"}, {"method": "r²SCAN+rVV10", "program": "our DFT code", "values": {"volume": 16.98, "a": 5.14}, "vCPU_hours": 0.048, "longest_run": "Our DFT code, r²SCAN+rVV10 relaxation (2 atoms, 14×14×14 k-mesh, 4 steps): 5 s on 4 vCPUs (AMD EPYC)"}, {"method": "r²SCAN-L", "program": "VASP 6.6.1", "values": {"volume": 17.1, "a": 5.153}}, {"method": "SCAN", "program": "VASP 6.6.1", "values": {"volume": 17.04, "a": 5.147}}], "hybrid functionals": [{"method": "B3LYP", "program": "our DFT code", "values": {"volume": 17.55, "a": 5.197}, "vCPU_hours": 0.22, "longest_run": "Our DFT code, B3LYP relaxation (2 atoms, 6×6×6 k-mesh, 5 steps): 19 s on 16 vCPUs (AMD EPYC)"}, {"method": "HSE06", "program": "our DFT code", "values": {"volume": 17.02, "a": 5.145}, "vCPU_hours": 0.32, "longest_run": "Our DFT code, HSE06 relaxation (2 atoms, 6×6×6 k-mesh, 4 steps): 25 s on 16 vCPUs (AMD EPYC)"}, {"method": "HSE06+D3", "program": "our DFT code", "values": {"volume": 16.48, "a": 5.089}, "vCPU_hours": 2.0, "longest_run": "Our DFT code, HSE06+D3 relaxation (2 atoms, 11×11×11 k-mesh, 5 steps): 6.9 min on 16 vCPUs (Intel Xeon)"}, {"method": "HSEsol", "program": "our DFT code", "values": {"volume": 16.68, "a": 5.11}, "vCPU_hours": 0.28, "longest_run": "Our DFT code, HSEsol relaxation (2 atoms, 6×6×6 k-mesh, 5 steps): 22 s on 16 vCPUs (AMD EPYC)"}, {"method": "PBE0", "program": "our DFT code", "values": {"volume": 17.04, "a": 5.146}, "vCPU_hours": 0.23, "longest_run": "Our DFT code, PBE0 relaxation (2 atoms, 6×6×6 k-mesh, 4 steps): 19 s on 16 vCPUs (AMD EPYC)"}, {"method": "r²SCAN0", "program": "our DFT code", "values": {"volume": 17.03, "a": 5.145}, "vCPU_hours": 0.25, "longest_run": "Our DFT code, r²SCAN0 relaxation (2 atoms, 6×6×6 k-mesh, 4 steps): 27 s on 16 vCPUs (AMD EPYC)"}, {"method": "r²SCANh", "program": "our DFT code", "values": {"volume": 17.11, "a": 5.153}, "vCPU_hours": 0.29, "longest_run": "Our DFT code, r²SCANh single point with band energies (2 atoms, 432 k-points, bands at 4 k-points): 21 s on 16 vCPUs (Intel Xeon)"}]}, "without_a_value": [{"methods": ["HSE06 in VASP"], "why": "Our set-up doesn't run it."}, {"methods": ["r²SCAN in ABINIT"], "why": "Our set-up doesn't run it."}, {"methods": ["OFR2 in VASP"], "why": "Our set-up doesn't run it."}]}